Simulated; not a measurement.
{"formula": "La3Ir3O11", "space_group": "Pn-3", "property": "band gap", "method": {"name": "HSE06, without phonons or spin–orbit coupling", "program": "dft", "known_error": "In our tests HSE06 and r²SCAN disagreed on which magnets are half-metals, as on Co₂MnSi and Co₂FeSi, and we have no test of one spin's gap against measurement."}, "notes": ["HSE06 exaggerates a metal's splitting of the spins, and can make a half-metal of one that really has no such gap, or no moments.", "The calculation keeps the crystal's symmetry, so it could miss a gap that needs orbitals or charges to order, or atoms to pair.", "Spin–orbit coupling, which is left out, can open a gap in a partly filled 4d or 5d shell.", "An atomic sphere holds only a third to three quarters of a 4d or 5d ion's spin.", "The remaining notes are on the crystal's structure and ground state.", "Without a U, r²SCAN can turn an insulating oxide or halide with moments into a metal.", "The magnetic orders were compared without spin–orbit coupling, which is strong on Ir, and can change which is lowest.", "r²SCAN can give a metal moments that are too large, or that the real one lacks, and can choose the wrong order."], "caution": "The crystal's structure or ground state is in some doubt; see the notes after the results.", "values": {"band_gap_eV": 0.0, "gap_of_one_spin_eV": 0.88, "sizes_of_the_largest_moments_within_atomic_spheres_μB": {"Ir": 0.62, "O": 0.24}}, "measured": ["Measured: band gap 0.04 eV (single crystal, thermal activation of resistivity)."], "structure": {"origin_choice": 2, "cell": {"a": 9.501}, "sites": [["La", "4b", 0, 0, 0], ["La", "8e", 0.3863, 0.3863, 0.3863], ["Ir", "12g", 0.0926, 0.75, 0.25], ["O", "8e", 0.1444, 0.1444, 0.1444], ["O", "12f", 0.614, 0.25, 0.25], ["O", "24h", 0.042, 0.0852, 0.747]], "relaxed_in": "r²SCAN", "starting_structure": "a measured one from the Crystallography Open Database"}, "ground_state": {"method": "r²SCAN", "program": "dft", "energy_above_hull_meV_per_atom": 0, "band_gap_eV": 0.0, "band_gap_with_spin_orbit_eV": 0.0, "magnetic_order": "ferrimagnetic", "kind_of_order_is_decided_in_this_method": false}, "notes_on_the_results": {"notes": ["It is a half-metal in HSE06: the minority spin has a gap of 0.88 eV, with the Fermi level about 0.5 eV above the gap's lower edge.", "In r²SCAN it isn't a half-metal.", "The remaining notes are on the crystal's structure and ground state.", "The magnetic order is undecided, since the lowest states are too close to rank with confidence.", "Spin–orbit coupling takes the ground state's density of states at the Fermi level from 0.24 to 0.29 per eV per atom.", "Spin–orbit coupling takes the ground state's largest spin moment from 0.44 to 0.14 μB."]}, "run_times": {"this_property": ["HSE06 single point with band energies, 2 runs (68 atoms, 4 k-points, bands at 2 k-points, spin-polarised): 9.7 to 11 min each on 32 vCPUs (AMD EPYC).", "PBEsol+U single point, 3 runs (68 atoms, 4 k-points, spin-polarised): 43 s to 2.7 min each on 4 vCPUs, summing to 5.9 min.", "PBEsol+U single point (68 atoms, 4 k-points, spin-polarised): 3 s on one H100 GPU.", "PBEsol+U search for the lowest filling of the orbitals (68 atoms, 4 k-points, spin-polarised, light settings): 61 s on one H100 GPU.", "Together these used 11 vCPU-hours and 64 s of an H100."]}}